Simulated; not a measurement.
{"formula": "Sr2CaAu4Ga3", "space_group": "P-4m2", "property": "plasma frequency and Fermi velocity", "method": {"name": "r²SCAN", "program": "The DFT code and BoltzTraP2 26.3.1", "known_error": "In our tests on 28 metals, its plasma frequencies missed the measured ones by 13% in the median and were mostly too high, most of all in the magnets Fe and FeSn, at 1.7 and 2.6 times the measured."}, "notes": ["BoltzTraP2 interpolated the bands from 228 irreducible k-points. The sums over the Fermi surface are at 300 K, without spin–orbit coupling. The plasma frequency is Drude's, unscreened. All electrons are taken to have one mean free path λ, which isn't calculated. Correlations that make electrons heavier are left out."], "values": {"plasma_frequency_eV": 4.24, "rms_fermi_velocity_1e5_m_per_s": 5.87, "resistivity_times_mean_free_path_1e-16_ohm_m2": 16.9, "lowest_plasma_frequency_eV": 3.46, "highest_plasma_frequency_eV": 4.58, "resistivity_times_mean_free_path_along_best_axis_1e-16_ohm_m2": 13.9, "resistivity_times_mean_free_path_along_worst_axis_1e-16_ohm_m2": 29.2}, "structure": {"cell": {"a": 4.546, "c": 11.228}, "sites": [["Sr", "2g", 0, 0.5, 0.274], ["Ca", "1a", 0, 0, 0], ["Au", "1c", 0.5, 0.5, 0.5], ["Au", "1d", 0, 0, 0.5], ["Au", "2g", 0, 0.5, 0.8432], ["Ga", "1b", 0.5, 0.5, 0], ["Ga", "2g", 0, 0.5, 0.6162]], "relaxed_in": "r²SCAN", "starting_structure": "a calculated one from the Alexandria database"}, "ground_state": {"method": "r²SCAN", "program": "dft", "energy_above_hull_meV_per_atom": 73, "magnetic_order": "none"}, "notes_on_the_results": {"notes": ["The plasma frequency is 4.58 eV in the ab plane and 3.46 along c, with a root mean square of 4.24. On their own k-mesh, these sums have 0.46 states per eV and atom at the Fermi level.", "The resistivity times λ is 13.9 × 10⁻¹⁶ Ω m² in the ab plane and 29.2 along c, with a harmonic mean of 16.9."]}, "run_times": {"this_property": ["r²SCAN single point with band energies (10 atoms, 196 k-points, bands at 40 k-points): 33 s on 4 vCPUs (AMD EPYC).", "r²SCAN single point with band energies, 4 runs (10 atoms, 196 k-points): from 16 s (bands at 98 k-points) to 58 s (bands at 320 k-points) on 16 vCPUs (AMD EPYC), summing to 2.2 min.", "BoltzTraP2, band interpolation and Boltzmann transport, 3 runs (10 atoms, 7 bands): from 5 s (40 irreducible k-points) to 8 s (228 irreducible k-points) on 4 vCPUs (AMD EPYC), summing to 19 s.", "Together these used 39 vCPU-minutes."]}}